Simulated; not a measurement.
{"formula": "Ca2LaNbO6", "space_group": "Pc", "property": "point defect", "of": {"defect": "O vacancy", "site": ["O", "2a", 0.3893, 0.4273, 0.1934]}, "method": {"name": "r²SCAN supercell at one k-point, searched from several starting structures in PBEsol, corrected for its size, and set against HSE06's band edges", "program": "VASP 6.6.1, with our DFT code for the band edges and the permittivity, and pydefect 0.10.1 for the correction", "known_error": "Seven anion vacancies' levels were 0.6 eV from measured ones on average; formation energies were 0.5 eV off for Schottky and Frenkel pairs, nearly all in halides, and a like calculation of neutral oxygen vacancies was 0.8 eV off."}, "notes": ["The remaining notes are on the crystal's structure and ground state.", "In a wide-gap oxide of Ti, V, Nb, Ta, Mo or W, the gap in r²SCAN is typically 0 to 15% below the measured edge of absorption, by our tests."], "caution": "Some of these results are doubtful; see the notes after them.", "values": {"host_band_gap_eV": 5.1, "stable_charges": [2, 1, 0], "further_charges_may_be_stable": true, "transition_levels": [{"charges": "+2/+1", "above_valence_band_eV": 3.54, "below_conduction_band_eV": 1.56}, {"charges": "+1/0", "above_valence_band_eV": 4.22, "below_conduction_band_eV": 0.88}], "formation_energy_with_fermi_level_at_valence_band_top_eV": {"+2": -5.61, "+1": -2.06, "0": 2.15}, "formation_energy_with_fermi_level_in_mid_gap_eV": -0.51, "growth_for_these_energies": {"favours_the_defect": "most", "chemical_potentials_from_elements_at_0_K_eV": {"O": -4.5}, "in_equilibrium_with": ["solid CaO from the Materials Project", "solid La₃NbO₇ from the Materials Project", "solid CaNb₂O₄ from the Materials Project"]}, "opposite_growth": {"chemical_potentials_from_elements_at_0_K_eV": {"O": -1.1}, "in_equilibrium_with": ["O₂ gas at 1000 K and 1 bar"], "adds_to_formation_energy_eV": 3.4}, "unpaired_electrons": {"+2": 0, "+1": 1, "0": 0}, "capture_of_a_carrier": {"charge_before": 1, "captures": "hole", "zero_phonon_line_eV": 3.54, "relaxation_energy_eV": 0.98, "mean_phonon_energy_meV": 51, "huang_rhys_factor": null, "classical_barrier_to_nonradiative_capture_eV": 1.69, "emission_peak_if_radiative_eV": 2.57, "emission_width_at_300_K_eV": 0.6}}, "structure": {"cell": {"a": 5.658, "b": 5.903, "c": 9.924, "beta": 124.66}, "sites": [["Ca", "2a", 0, 0.1942, 0], ["Ca", "2a", 0.2284, 0.2478, 0.7461], ["La", "2a", 0.461, 0.3036, 0.4913], ["Nb", "2a", 0.7265, 0.2474, 0.2437], ["O", "2a", 0.0674, 0.0676, 0.2998], ["O", "2a", 0.3893, 0.4273, 0.1934], ["O", "2a", 0.4823, 0.0314, 0.6762], ["O", "2a", 0.617, 0.2978, 0.0165], ["O", "2a", 0.8454, 0.1949, 0.4751], ["O", "2a", 0.9694, 0.4706, 0.8139]], "relaxed_in": "r²SCAN", "starting_structure": "a guess, made by putting other elements into another crystal's structure, and relaxing or resizing it with learned potentials"}, "ground_state": {"method": "r²SCAN", "program": "our DFT code", "energy_above_hull_meV_per_atom": 0, "magnetic_order": "none"}, "notes_on_the_results": {"notes": ["Charges from +2 to 0 were calculated, in a supercell of 80 atoms whose images lie 11.3 Å apart. There, at one mean-value k-point, away from Γ, VASP relaxed nine defect structures with PBEsol, and then, with r²SCAN, the best at each charge that the defect held. A relaxation stops, often at its first step in the second functional, once it is predicted to gain under 4 meV more in the first or 8 meV in the second, and that gain is counted. One that runs out of steps may have up to 50 meV left. The size correction (after Kumagai and Oba) uses a static permittivity of 25 to 46 by axis. Of three sites it is on the one that is lowest at a charge of +2, by 0.02 and 0.09 eV in PBEsol. Its other charges were started only there, and on another site its levels may differ. Of the six sites that O has, only three were calculated.", "Aligned by the mean electrostatic potential, HSE06's valence-band top lies 0.72 eV below r²SCAN's, and its conduction-band bottom 0.42 eV above r²SCAN's, whose gap is 3.96 eV with the supercell's settings. Unless it is said below, a deep level stays put while those edges move, so its depth changes by that edge's shift.", "At a charge of +2, one O atom nearby moves 1.7 Å, to lie between two empty sites, and then has 1 Nb at 1.94 Å, 1 Ca at 2.47 Å and 1 La at 2.50 Å. At a charge of +1, with one unpaired electron and 41% of the atoms' spin on one Nb and one La, one O atom nearby moves 2.8 Å, into the empty site (so that the vacancy is then on that atom's site), and then has 1 Nb at 1.97 Å, 2 Ca at 2.33 to 2.47 Å and 1 La at 2.67 Å. At a charge of 0, its nearest Nb (at first 1.98 Å away) moves about 0.05 Å outwards, and its 2 nearest Ca (at first 2.31 to 2.37 Å away) move about 0.05 Å outwards.", "At a charge of +1 the defect can capture a hole from the valence-band top, which frees 3.54 eV. The atoms then move, by 7.9 amu^½ Å in mass-weighted distance, and give 0.98 eV to phonons, so the emission peaks at 2.57 eV. Of that relaxation, 0.32 eV is the correction for the cell's size, mostly for the ions' polarisation beyond it. The motion and its forces are only those within the cell. By the forces that set off that motion, the phonons' mean energy is 51 meV, and so the Huang–Rhys factor is 19. That makes the band 0.52 eV wide at half its height in the cold, and 0.60 eV at 300 K. The two states' parabolas cross 1.7 eV up, which is the classical barrier to capture without light. Any error in HSE06's gap passes into these energies. Stiff modes rule the phonons' mean energy, and far softer ones the atoms' motion, so that Huang–Rhys factor can't be trusted. The hole is taken from its band's edge, though by this method it first traps itself in this crystal, by 0.72 eV, which would lower the zero-phonon line by as much. In our tests in GaN, this method's emission peaks were 0.15 to 0.9 eV too low.", "No run was made at a negative charge, since the search stops where PBEsol shows no level of the defect's own for more electrons, so such a state isn't ruled out.", "O₂ is taken as no richer than at 1000 K and 1 bar, and all else is at 0 K. With the Fermi level less than 2.80 eV above the valence-band top its energy is below zero, so it would form until it had pushed the Fermi level back.", "At a charge of +1 the vacancy has moved from the site that is named to a neighbouring one, which may be of another kind. Only the nearest neighbours are listed, so longer bonds may be left out. In such a compound of Nb, HSE06's gap may be too wide as well as too narrow, and the levels' depths err with it. The edges' error also passes into the formation energies of charged states, and of those with a shallow or localised carrier."]}, "run_times": {"this_property": ["Our DFT code, r²SCAN single point (20 atoms, 36 k-points): 14 s on 4 vCPUs (AMD EPYC).", "Our DFT code, HSE06 single point with band energies (20 atoms, 24 k-points, bands at 3 k-points): 99 s on 16 vCPUs (AMD EPYC).", "Our DFT code, r²SCAN single point with band energies (20 atoms, 80 k-points, bands at 4 k-points): 27 s on 4 vCPUs (AMD EPYC).", "Our DFT code, r²SCAN DFPT Γ-point phonons, permittivity and Born charges with their ground state (20 atoms, 36 k-points, further k-points of its own for the field's response): 48 s on 16 vCPUs (AMD EPYC).", "pydefect, finite-size charge corrections, 13 runs: 2 to 4 s each on 4 vCPUs, summing to 35 s.", "Its runs, timed or not, include those on the perfect crystal, and any on an element, but not those behind its hull of competing phases."]}}